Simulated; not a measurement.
{"formula": "Ag2Nb3TeSe6", "space_group": "Amm2", "property": "electric field gradients and quadrupole couplings", "method": {"name": "r²SCAN", "program": "dft", "known_error": "In our tests on 74 crystals, 83 quadrupole couplings of various elements lay typically 10% from the measured ones, and within 25% four times in five, though small ones can be far off."}, "notes": ["The gradients are for atoms at rest. Vzz is the tensor's principal value of largest size. A coupling is the size of eQVzz/h, for the isotope's tabulated quadrupole moment Q (Stone, IAEA, INDC(NDS)-0833, 2021). A site's number counts its element's sites in the structure's order.", "Spin–orbit coupling is left out, which can move the gradients at and beside Te. In our tests it moved some heavy elements' by next to nothing, and Bi's in Bi₂Se₃ by over half."], "caution": "Some of these results are doubtful; see the notes after them.", "values": {"sites": {"Ag": {"Vzz_1e21_V_per_m2": 8.8, "asymmetry": 0.5}, "Nb1": {"Vzz_1e21_V_per_m2": -6.64, "asymmetry": 0.04, "Vzz_axis": "along a", "isotope": "93Nb", "quadrupole_coupling_size_MHz": 51.4, "highest_NQR_line_MHz": 8.56}, "Nb2": {"Vzz_1e21_V_per_m2": -6.18, "asymmetry": 0.13, "Vzz_axis": "along a", "isotope": "93Nb", "quadrupole_coupling_size_MHz": 47.8, "highest_NQR_line_MHz": 7.96}, "Te": {"Vzz_1e21_V_per_m2": 77.7, "asymmetry": 0.03}, "Se1": {"Vzz_1e21_V_per_m2": 12.4, "asymmetry": 0.04}, "Se2": {"Vzz_1e21_V_per_m2": 3.0, "asymmetry": 0.08}}}, "structure": {"cell": {"a": 8.651, "b": 10.362, "c": 6.003}, "sites": [["Ag", "4d", 0, 0.1656, 0], ["Nb", "2b", 0.5, 0, 0.0576], ["Nb", "4e", 0.5, 0.1709, 0.5702], ["Te", "2a", 0, 0, 0.3895], ["Se", "4c", 0.3179, 0, 0.3976], ["Se", "8f", 0.3039, 0.1668, 0.9]], "relaxed_in": "r²SCAN", "starting_structure": "a calculated one, made by putting other elements into a structure from the Materials Project or the Crystallography Open Database and relaxing it with the learned potential PET-OMat"}, "ground_state": {"method": "r²SCAN", "program": "dft", "energy_above_hull_meV_per_atom": 33, "magnetic_order": "none"}, "notes_on_the_results": {"notes": ["By Löwdin's projections, Nb1's d orbitals hold 4.24 electrons, and dxy + dx²−y² − (dxz + dyz)/2 − dz² is −0.10, with z along the axis of Vzz; Nb2's d orbitals hold 4.23 electrons, and dxy + dx²−y² − (dxz + dyz)/2 − dz² is −0.08, with z along the axis of Vzz. These counts move charge from anions to cations, so they compare only between sites with like neighbours, and to about 0.03 electron. A positive imbalance makes Vzz more positive, but uneven p orbitals, which aren't counted, often outweigh it.", "At Ag, Te, Se1 and Se2, a coarser mesh of k-points may change the gradient by up to a quarter, or by 0.04 × 10²¹ V/m² where it is small.", "The remaining notes are on the crystal's structure and ground state.", "The ground state's Fermi level lies about 0.5 eV below a gap of about 0.4 eV, with 1 hole between them for every 12 atoms."]}, "run_times": {"this_property": ["r²SCAN single point with electric field gradients, 2 runs (12 atoms): 18 s (360 k-points) and 27 s (756 k-points) on 16 vCPUs (AMD EPYC).", "r²SCAN single point (12 atoms, 360 k-points): 29 s on 16 vCPUs (AMD EPYC).", "Together these used 20 vCPU-minutes."]}}